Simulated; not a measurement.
{"formula": "Zn9In3Ga2", "space_group": "Immm", "property": "electric field gradients and quadrupole couplings", "method": {"name": "r²SCAN", "program": "dft", "known_error": "In our tests on 74 crystals, 83 quadrupole couplings of various elements lay typically 10% from the measured ones, and within 25% four times in five, though small ones can be far off."}, "notes": ["The gradients are for atoms at rest. Vzz is the tensor's principal value of largest size. A coupling is the size of eQVzz/h, for the isotope's tabulated quadrupole moment Q (Stone, IAEA, INDC(NDS)-0833, 2021). A site's number counts its element's sites in the structure's order.", "Spin–orbit coupling is left out, which can move the gradients at and beside In. In our tests it moved some heavy elements' by next to nothing, and Bi's in Bi₂Se₃ by over half."], "caution": "Some of these results are doubtful; see the notes after them.", "structure": {"cell": {"a": 4.038, "b": 10.117, "c": 12.158}, "sites": [["Zn", "2a", 0, 0, 0], ["Zn", "8l", 0, 0.1262, 0.3554], ["Zn", "8l", 0, 0.2115, 0.1517], ["In", "2d", 0.5, 0, 0.5], ["In", "4j", 0.5, 0, 0.2089], ["Ga", "4h", 0, 0.3194, 0.5]], "relaxed_in": "r²SCAN", "starting_structure": "a calculated one from the Alexandria database"}, "values": {"sites": {"Zn1": {"Vzz_1e21_V_per_m2": 3.18, "asymmetry": 0.67, "isotope": "67Zn", "quadrupole_coupling_size_MHz": 9.39, "highest_NQR_line_MHz": 2.63}, "Zn2": {"Vzz_1e21_V_per_m2": -2.28, "asymmetry": 0.28, "isotope": "67Zn", "quadrupole_coupling_size_MHz": 6.73, "highest_NQR_line_MHz": 1.99}, "Zn3": {"Vzz_1e21_V_per_m2": -1.24, "asymmetry": 1.0, "isotope": "67Zn", "quadrupole_coupling_size_MHz": 3.66, "highest_NQR_line_MHz": 0.968}, "In1": {"Vzz_1e21_V_per_m2": 7.02, "asymmetry": 0.55, "isotope": "115In", "quadrupole_coupling_size_MHz": 131, "highest_NQR_line_MHz": 21.3}, "In2": {"Vzz_1e21_V_per_m2": -3.87, "asymmetry": 0.24, "isotope": "115In", "quadrupole_coupling_size_MHz": 72.3, "highest_NQR_line_MHz": 12.0}, "Ga": {"Vzz_1e21_V_per_m2": 1.37, "asymmetry": 0.37, "Vzz_axis": "along b", "isotope": "69Ga", "quadrupole_coupling_size_MHz": 5.68, "highest_NQR_line_MHz": 2.9}}}, "ground_state": {"method": "r²SCAN", "program": "dft", "energy_above_hull_meV_per_atom": 98, "magnetic_order": "none"}, "notes_on_the_results": {"notes": ["At Ga, a coarser mesh of k-points changes the gradient by 13%.", "By Löwdin's projections, Ga's p orbital along the axis of Vzz holds 0.90 electrons, and the two across it 1.02 each on average. These counts move charge from anions to cations, so they compare only between sites with like neighbours, and to about 0.03 electron. In our tests an imbalance of under 0.2 electron followed the gradient poorly.", "At Zn1, Zn2, Zn3, In1 and In2, a coarser mesh of k-points may change the gradient by up to a quarter, or by 0.04 × 10²¹ V/m² where it is small.", "Where the asymmetry is near 1, Vzz's sign and axis say little."]}, "run_times": {"this_property": ["r²SCAN single point with electric field gradients, 2 runs (14 atoms): 13 s (375 k-points) and 19 s (768 k-points) on 16 vCPUs (Intel Xeon).", "r²SCAN single point (14 atoms, 375 k-points): 18 s on 16 vCPUs (Intel Xeon).", "Together these used 13 vCPU-minutes."]}}